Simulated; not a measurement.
{"title": "Selective deposition: binding and first reactions of MoO₂(acac)₂ [bis(acetylacetonato)dioxomolybdenum] on bare Pt(111)", "notation": "A star marks what is bound to the surface. acac is acetylacetonato.", "series": [{"series": "Selective deposition: MoO₂(acac)₂ [bis(acetylacetonato)dioxomolybdenum] on each surface", "what_changes": "the surface"}, {"series": "Selective deposition: each precursor on bare Pt(111)", "what_changes": "the precursor"}], "method": {"slab": "The slab was cut from the bulk crystal, with 4 atomic layers. The lowest 2 are held at the bulk's places. Its pattern was then repeated in a wider cell. For this record DFT relaxed all but the 50 held atoms of the slab's 100 (Pt₁₀₀), in a periodic cell of 13.88 by 13.88 Å at 120° (1.67 nm²) that is 30 Å high.", "dft": "Plane-wave PAW DFT, with a cutoff of 570 eV (around which the plane waves fade out), a 3×3 mesh of k-points shifted from Γ by 0.5 and 0.5 of a step, Gaussian smearing of 0.2 eV and a dipole correction. Each gas is one molecule in a box, at the same cutoff. Structures were converged on r²SCAN+rVV10's own forces, to 0.03 eV/Å unless a doubt says otherwise, by our optimiser, in which a learned potential only chooses the next point. Each energy is then a single point with a search for lower electronic states, magnetic ones included. The values in optB88-vdW, rev-vdW-DF2 and RPBE are such single points on r²SCAN+rVV10's structures, and not those methods' own minima or saddles. RPBE has no dispersion term, so can put a state that dispersion binds, as it does a large adsorbed molecule, far too high.", "search_for_poses": "Poses of the whole molecule were proposed by the learned potential PET-MAD-S 1.6.0 and another learned potential, from 240 starts and by brief heating. DFT relaxed 7 of the lowest. The bound state is the lowest that stayed whole, of those and of the reactions' own starts, and a lower one may exist.", "search_for_reactions": "The sorts of reaction were chosen by rule, from the molecule's groups and the face's sites. Each was searched with the potential PET-MAD (PET-MAD-S 1.6, learned from r²SCAN without spin), with D3(BJ) added, from many docked starts at a few sites of each kind and from the lowest poses, by climbing from half-made bonds and by driving them. DFT followed the likeliest paths of the likeliest sorts, going by their tops and by how firmly their products are held. A product is its own path's, where one was joined, and a lower one may lie at another site. A saddle has a negative curvature in DFT, and was followed down on both sides unless its outcome says otherwise. No barrier was searched for between the gas, the bound state and a path's own start. A lower path, or another reaction altogether, may exist.", "warnings": "The optimiser's points go through the program's interface for dynamics, which can warn of a trajectory's energy whenever the search jumps to an unrelated structure. A real change of electronic state at a given structure shows against its single point, and is then listed as a doubt.", "states": "All of these are r²SCAN+rVV10's, unless a key names another method. An atom's number is its place in the cell, and a bonded neighbour is any atom within about 1.3 times the sum of the covalent radii, which at a saddle can be a mere contact. Energies count from the surface before the step, with any arriving gas far away. An imaginary wavenumber is from DFT's curvature along a direction that the optimiser's model gave, so its size is a lower limit. Atoms' moments are Hirshfeld's. Where a molecule has no bound empty level, its LUMO is a state of its box. A d band's centre is taken from 10 eV below the Fermi level to 5 eV above. The dipole is the whole cell's, and is positive where its positive end is on top. Lists of vibrations hold the other atoms still, and so can give a smaller imaginary one. Positions are those of the molecule and the atoms that hold it, with the vacuum along +z."}, "known_errors": ["This method's transition states missed our check against measurements: r²SCAN+rVV10 put 18 of 19, mostly of small molecules on silicon and metals, lower against the gas than experiments do, and was off by 0.38 eV on average (76% of their mean size, or 3.7 decades in a rate at 250 °C), and rev-vdW-DF2 by 0.30 eV (59%). A second check judged r²SCAN+rVV10's mean errors by pass marks that we fixed beforehand. Its measurements are mostly of small molecules, and its desorptions mostly of weakly bound ones, near 200 K. The 55 free-energy barriers to desorption from metals were 22% off, mostly too high, which passes, but is no better than guessing one value for all (rev-vdW-DF2 was 30% off, mostly too low, and misses). Without Au and Ag r²SCAN+rVV10's error is 32%, which would miss. The 31 on bare oxides and graphite were 18% off, which passes (rev-vdW-DF2 was 29% off, and misses). The 20 prefactors of desorption were 1.5 decades off, mostly too high, which only just passes, but is no better than guessing one value for all. The 16 free-energy barriers to a first reaction on metals were 26% off, mostly too low, which misses (rev-vdW-DF2 was 26% off, mostly too low, and misses). The 14 free-energy barriers to a layer's decomposition on metals were 51% off, mostly too high, which misses, and is no better than guessing one value for all (rev-vdW-DF2 was 50% off, and misses). The worst was four times too high, in a perfect layer that left its fragments no free site, and 3 more layers gave no value. The 10 chances that a precursor reacts at a collision were 4.2 decades off, too high in 8, which misses, and is no better than guessing one value for all (rev-vdW-DF2 was 4.0 decades off, too high in 8, and misses). About half of those references are our estimates from the dose that saturates a face, whereas the calculation is for its best site. The 12 chances that H₂ or CH₄ reacts at a collision with a metal were 1.6 decades off, too high in 12, which passes (rev-vdW-DF2 was 1.0 decades off, too high in 10, and passes). The 43 full layers' densities were 27% off, which misses. On metals the outcome was right for 42 of 43 molecules that react on heating, and 18 of 27 that leave whole, which misses. Another 5 of its slowest cases hadn't ended. No rate was checked for a precursor of Mo, Ru or Hf, on a native oxide, or for any precursor on a layer.", "In r²SCAN+rVV10, 39 bound states moved by 0.02 eV on average (1% of the binding), and by 0.2 eV at most. The tops of 34 fastest reactions moved by 0.11 eV (11% of the barrier): four were lower by 0.1 to 0.5 eV, and three were higher, the worst by 0.8 and 1.2 eV. Once a slower reaction's top fell by 0.5 eV, which made it the fastest. Both searches share their potentials and their rules for sites, so they can miss the same path.", "Outside the rates, energies are electronic ones, extrapolated to no smearing, with no zero-point, thermal or entropy terms and no spin–orbit coupling. They hold for this slab and coverage, and the slab's size wasn't varied for this case.", "The face is one ideal slab, without steps, defects or impurities other than any that its description names, and it carries one such molecule in each cell.", "These are calculated steps on ideal slabs, and no forecast of whether or where a film grows, even where the methods agree. A rule that we built on such steps called 22 of 50 published cases of selective deposition rightly (44%), where always saying “no selectivity” gets 25."], "binding": {"value": {"quantity": "adsorption energy, which is negative where it binds. With its sign turned it's the barrier to desorption, if none lies in the way of adsorption", "eV": {"r²SCAN+rVV10": -2.63, "optB88-vdW": -1.72, "rev-vdW-DF2": -1.75, "RPBE": 1.92}, "agreement": "The slab's 3 methods with dispersion agree on the sign, and span 0.91 eV, or 35% of r²SCAN+rVV10's value. RPBE, without dispersion, has the opposite sign to r²SCAN+rVV10."}, "relaxed_poses_above_the_lowest_in_r²SCAN+rVV10_eV": "0.00, 0.16, 0.18, 0.20, 0.41, 0.48, 0.52. These are the relaxations' own energies, before any search for a lower magnetic state.", "held_by": "5 bonds between its C and the face's Pt and 2 bonds between its O and the face's Pt", "shortest_distances_Å": {"its C to the face's Pt": 2.1, "its O to the face's Pt": 2.09}, "its_most_stretched_bond": "C–O, by 10%", "states": {"the surface alone": {"bonded_neighbours_Å": {"Pt78": "9 Pt at 2.78 to 2.79", "Pt85": "9 Pt at 2.78 to 2.79"}, "bader_charges_e": {"Pt78": -0.05, "Pt85": -0.05}, "moments_muB": {"cell": 14.01, "Pt78": 0.11, "Pt85": 0.11}, "work_function_eV": 5.81, "d_band_centres_from_the_fermi_level_eV": {"Pt78": -2.42, "Pt85": -2.42}, "cell's_moment_by_method_muB": {"r²SCAN+rVV10": 14.0, "rev-vdW-DF2": 0.0, "optB88-vdW": 0.0, "RPBE": 0.0}, "dipole_e_Å": 0.0}, "the free molecule": {"bonded_neighbours_Å": {"Mo101": "O103 1.69, O102 1.69, O110 2.01, O124 2.01, O106 2.22, O120 2.22", "C108": "O110 1.29, C107 1.38, C109 1.49", "C119": "O120 1.26, C121 1.41, C118 1.50"}, "bader_charges_e": {"Mo101": 2.76, "C108": 0.76, "C119": 0.89}, "homo_lumo_gap_eV": {"r²SCAN+rVV10": 3.36}}, "the bound molecule": {"bonded_neighbours_Å": {"Pt78": "C108 2.10, 9 Pt at 2.71 to 3.00", "Pt85": "C119 2.14, 9 Pt at 2.77 to 2.91", "Mo101": "O102 1.69, O103 1.69, O110 1.90, O124 2.04, O120 2.31, O106 2.36", "C108": "O110 1.38, C107 1.51, C109 1.52, Pt78 2.10", "C119": "O120 1.38, C121 1.49, C118 1.51, Pt85 2.14"}, "bader_charges_e": {"Pt78": 0.07, "Pt85": 0.04, "Mo101": 2.72, "C108": 0.56, "C119": 0.55, "sum over the atoms from the gas": -0.3}, "work_function_eV": 5.28, "dipole_e_Å": 0.5}}, "vibrations": {"method": "r²SCAN+rVV10, harmonic, with imaginary wavenumbers written as negative", "moving_atoms": "C10H14MoO6", "zero_point_energy_less_the_reactants_eV": -0.04, "wavenumbers_per_cm": [3123, 3114, 3112, 3103, 3087, 3082, 3076, 3053, 3052, 3008, 3000, 2979, 2979, 2976, 1513, 1460, 1457, 1455, 1455, 1447, 1437, 1436, 1435, 1415, 1384, 1377, 1374, 1372, 1371, 1274, 1211, 1201, 1185, 1165, 1102, 1081, 1038, 1036, 1026, 1016, 1011, 1010, 996, 981, 960, 956, 949, 903, 892, 868, 838, 817, 686, 658, 631, 623, 572, 568, 539, 530, 467, 449, 434, 411, 394, 382, 375, 355, 313, 310, 297, 288, 278, 263, 252, 246, 244, 236, 221, 210, 200, 188, 175, 164, 154, 144, 141, 126, 114, 99, 87, 69, 45]}, "positions_Å": "Pt77 1.44 4.02 13.02; Pt78 2.66 6.52 12.96; Pt80 4.24 3.97 12.83; Pt81 5.45 6.46 12.88; Pt84 7.06 3.86 12.95; Pt85 8.22 6.41 12.95; Mo101 4.66 5.35 16.52; O102 5.53 6.36 17.56; O103 3.58 4.52 17.54; C104 2.04 2.49 15.73; C105 2.46 3.75 15.04; O106 3.79 3.90 14.88; C107 1.64 4.91 15.00; C108 2.22 6.31 15.00; C109 1.26 7.33 15.58; O110 3.43 6.49 15.62; H111 0.96 2.34 15.68; H112 2.35 2.59 16.78; H113 2.55 1.63 15.30; H114 0.64 4.83 15.43; H115 1.62 8.34 15.41; H116 0.25 7.23 15.16; H117 1.20 7.16 16.66; C118 8.15 6.83 15.85; C119 7.41 5.94 14.87; O120 6.04 6.16 14.86; C121 7.74 4.48 14.89; C122 7.03 3.54 15.72; C123 7.62 2.19 15.99; O124 5.97 3.80 16.36; H125 7.82 6.58 16.87; H126 9.23 6.69 15.77; H127 7.91 7.88 15.66; H128 8.82 4.29 14.94; H129 7.85 2.14 17.06; H130 6.88 1.42 15.78; H131 8.52 2.00 15.40"}, "notes_on_the_binding": ["In optB88-vdW the atoms' moments differ much from r²SCAN+rVV10's in the surface alone.", "In rev-vdW-DF2 the atoms' moments differ much from r²SCAN+rVV10's in the surface alone.", "In RPBE the atoms' moments differ much from r²SCAN+rVV10's in the surface alone."], "reactions": [{"sort": "scission of one of its C–H bonds", "equation": "MoO₂(acac)₂ → C₁₀H₁₃MoO₆* + H*, by C–H scission", "reacting_bonds": {"where_the_path's_search_began": "at a C bonded to one C and three H, over one Pt atom", "bonds_to_break": ["C104–H113"], "pairs_that_the_search_drew_together": ["H113–Pt90", "C104–Pt90"]}, "outcome": "One saddle was found on the path.", "doubts": ["Some of these results are doubtful; see the notes after them."], "values": [{"quantity": "barrier, from the bound molecule to the highest saddle", "eV": {"r²SCAN+rVV10": 0.92, "optB88-vdW": 0.71, "rev-vdW-DF2": 0.74, "RPBE": 0.08}, "agreement": "The slab's 3 methods with dispersion span 0.21 eV, or 23% of r²SCAN+rVV10's value."}, {"quantity": "energy of the highest saddle, from the reactants apart", "eV": {"r²SCAN+rVV10": -1.71, "optB88-vdW": -1.01, "rev-vdW-DF2": -1.01, "RPBE": 2.0}, "agreement": "The slab's 3 methods with dispersion agree on the sign, and span 0.70 eV, or 41% of r²SCAN+rVV10's value. RPBE, without dispersion, has the opposite sign to r²SCAN+rVV10."}, {"quantity": "reaction energy with all the products on the surface, from the reactants apart", "eV": {"r²SCAN+rVV10": -2.79, "optB88-vdW": -2.04, "rev-vdW-DF2": -2.01, "RPBE": 0.98}, "agreement": "The slab's 3 methods with dispersion agree on the sign, and span 0.78 eV, or 28% of r²SCAN+rVV10's value. RPBE, without dispersion, has the opposite sign to r²SCAN+rVV10."}], "notes": ["In optB88-vdW the atoms' moments differ much from r²SCAN+rVV10's in the surface before the step.", "In rev-vdW-DF2 the atoms' moments differ much from r²SCAN+rVV10's in the surface before the step.", "In RPBE the atoms' moments differ much from r²SCAN+rVV10's in the surface before the step."], "states": [{"state": "the path's start", "is": "a minimum", "energy_eV": -2.42, "lengths_Å": {"C104–H113": 1.09, "H113–Pt90": 2.89, "C104–Pt90": 2.89}, "bonded_neighbours_Å": {"Pt90": "C105 2.13, 9 Pt at 2.74 to 2.88", "C104": "H113 1.09, H111 1.09, H112 1.09, C105 1.52", "H113": "C104 1.09"}, "bader_charges_e": {"Pt90": 0.04, "C104": 0.03, "H113": 0.03, "sum over the atoms from the gas": -0.16}, "work_function_eV": 4.49, "dipole_e_Å": 1.23, "other_bonds_since_the_reactants": "Pt86–C107, Pt90–C105, Pt99–O103 and Pt100–O106 formed"}, {"state": "the saddle", "is": "a saddle", "energy_eV": -1.71, "lengths_Å": {"C104–H113": 1.35, "H113–Pt90": 1.77, "C104–Pt90": 2.3}, "imaginary_wavenumber_per_cm": 741, "bonded_neighbours_Å": {"Pt90": "H113 1.77, C105 2.28, C104 2.30, 9 Pt at 2.80 to 2.93", "C104": "H112 1.09, H111 1.09, H113 1.35, C105 1.47, Pt90 2.30", "H113": "C104 1.35, Pt90 1.77"}, "bader_charges_e": {"Pt90": 0.05, "C104": -0.1, "H113": 0.08, "sum over the atoms from the gas": -0.03}, "work_function_eV": 4.38, "dipole_e_Å": 1.33, "other_bonds_since_the_reactants": "Pt86–C107, Pt90–C105, Pt99–O103 and Pt100–O106 formed"}, {"state": "the path's end", "is": "a minimum", "energy_eV": -2.79, "lengths_Å": {"C104–H113": 3.51, "H113–Pt90": 3.27, "C104–Pt90": 2.11}, "bonded_neighbours_Å": {"Pt90": "C104 2.11, 9 Pt at 2.77 to 2.88", "C104": "H111 1.09, H112 1.09, C105 1.43, Pt90 2.11", "H113": "Pt93 1.84, Pt89 1.85, Pt94 1.87"}, "bader_charges_e": {"Pt90": 0.05, "C104": -0.06, "H113": -0.07, "sum over the atoms from the gas": -0.15}, "work_function_eV": 4.47, "dipole_e_Å": 1.25, "other_bonds_since_the_reactants": "Pt86–C107, Pt89–H113, Pt93–H113, Pt94–H113, Pt99–O103 and Pt100–O106 formed"}], "vibrations_at_its_top": {"method": "r²SCAN+rVV10, harmonic, with imaginary wavenumbers written as negative", "moving_atoms": "C10H14MoO6Pt", "zero_point_energy_less_the_reactants_eV": -0.18, "wavenumbers_per_cm": [3203, 3173, 3147, 3143, 3119, 3102, 3095, 3076, 3075, 3062, 3033, 3004, 2822, 1579, 1552, 1489, 1471, 1468, 1460, 1458, 1445, 1442, 1428, 1424, 1403, 1381, 1378, 1373, 1351, 1305, 1293, 1250, 1206, 1165, 1102, 1057, 1049, 1038, 1036, 1033, 1016, 1006, 1002, 963, 958, 957, 922, 905, 859, 805, 786, 710, 681, 657, 637, 571, 562, 549, 530, 467, 453, 426, 421, 416, 407, 396, 367, 313, 294, 275, 270, 255, 253, 239, 230, 220, 209, 190, 181, 169, 153, 148, 137, 120, 106, 102, 96, 93, 93, 86, 77, 60, 49, 35, 29, -744]}, "positions_Å": {"the saddle": "Pt86 -1.28 8.91 12.93; Pt90 -2.73 6.45 12.95; Pt99 -5.58 11.29 12.88; Pt100 -4.28 8.85 12.73; Mo101 -4.61 10.06 16.20; O102 -4.80 11.08 17.52; O103 -5.16 11.05 14.84; C104 -3.03 6.22 15.22; C105 -2.92 7.64 14.88; O106 -4.03 8.37 14.84; C107 -1.65 8.37 15.00; C108 -1.61 9.67 15.60; C109 -0.30 10.27 16.00; O110 -2.64 10.35 15.94; H111 -3.98 5.98 15.69; H112 -2.16 5.76 15.67; H113 -3.32 5.35 14.22; H114 -0.78 7.76 15.23; H115 -0.25 10.27 17.09; H116 0.54 9.72 15.58; H117 -0.25 11.31 15.67; C118 -3.86 6.48 18.70; C119 -4.62 7.40 17.79; O120 -4.02 8.48 17.47; C121 -5.91 7.07 17.37; C122 -6.72 7.91 16.62; C123 -8.09 7.51 16.23; O124 -6.35 9.07 16.19; H125 -3.87 6.90 19.71; H126 -4.29 5.49 18.73; H127 -2.81 6.44 18.39; H128 -6.32 6.12 17.69; H129 -8.49 6.72 16.87; H130 -8.75 8.38 16.20; H131 -8.05 7.12 15.19", "the path's end": "Pt86 -1.34 8.87 12.93; Pt89 -4.23 4.01 12.83; Pt90 -2.77 6.37 12.89; Pt93 -2.78 1.56 12.84; Pt94 -1.33 4.01 12.84; Pt99 -5.58 11.26 12.87; Pt100 -4.26 8.82 12.75; Mo101 -4.68 10.21 16.26; O102 -4.92 11.27 17.54; O103 -5.23 11.11 14.85; C104 -2.85 6.46 14.99; C105 -2.86 7.90 15.01; O106 -4.00 8.54 14.93; C107 -1.63 8.67 15.09; C108 -1.65 9.99 15.67; C109 -0.37 10.66 16.01; O110 -2.70 10.60 16.03; H111 -3.78 6.00 15.31; H112 -1.95 5.99 15.38; H113 -2.79 3.21 13.68; H114 -0.73 8.11 15.33; H115 -0.27 10.65 17.11; H116 0.49 10.17 15.56; H117 -0.40 11.71 15.70; C118 -3.66 6.60 18.58; C119 -4.51 7.51 17.76; O120 -4.03 8.68 17.55; C121 -5.76 7.10 17.30; C122 -6.65 7.93 16.62; C123 -8.00 7.46 16.24; O124 -6.37 9.14 16.27; H125 -3.52 7.04 19.58; H126 -4.09 5.61 18.68; H127 -2.67 6.54 18.13; H128 -6.09 6.10 17.55; H129 -8.33 6.61 16.83; H130 -8.72 8.28 16.28; H131 -7.96 7.15 15.18"}, "notes_on_the_results": {"doubts": ["The program warned of the electronic state or energy of the path's start (unconfirmed nonmagnetic state).", "The program warned of the electronic state or energy of the saddle (unconfirmed nonmagnetic state).", "The program warned of the electronic state or energy of the path's end (unconfirmed nonmagnetic state)."]}}, {"sort": "scission of its Mo–O bond", "equation": "MoO₂(acac)₂ → MoO(acac)₂* + O*", "outcome": "DFT joined no sound path from the reactants to the product. A proposed top converged to a saddle, which wasn't followed down.", "doubts": ["Some of these results are doubtful; see the notes after them."], "values": [{"quantity": "barrier, from the bound molecule to the highest saddle", "eV": {"r²SCAN+rVV10": 1.22, "optB88-vdW": 1.04, "rev-vdW-DF2": 1.18, "RPBE": 0.31}, "agreement": "The slab's 3 methods with dispersion span 0.18 eV, or 15% of r²SCAN+rVV10's value."}, {"quantity": "energy of the highest saddle, from the reactants apart", "eV": {"r²SCAN+rVV10": -1.41, "optB88-vdW": -0.68, "rev-vdW-DF2": -0.57, "RPBE": 2.24}, "agreement": "The slab's 3 methods with dispersion agree on the sign, and span 0.84 eV, or 60% of r²SCAN+rVV10's value. RPBE, without dispersion, has the opposite sign to r²SCAN+rVV10."}, {"quantity": "reaction energy with all the products on the surface, from the reactants apart", "eV": {"r²SCAN+rVV10": -1.93, "optB88-vdW": -1.25, "rev-vdW-DF2": -1.17, "RPBE": 1.83}, "agreement": "The slab's 3 methods with dispersion agree on the sign, and span 0.76 eV, or 39% of r²SCAN+rVV10's value. RPBE, without dispersion, has the opposite sign to r²SCAN+rVV10."}], "notes": ["In optB88-vdW the atoms' moments differ much from r²SCAN+rVV10's in the surface before the step and the saddle.", "In rev-vdW-DF2 the atoms' moments differ much from r²SCAN+rVV10's in the surface before the step and the saddle.", "In RPBE the atoms' moments differ much from r²SCAN+rVV10's in the surface before the step and the saddle."], "states": [{"state": "the saddle", "lengths_Å": {"Mo101–O102": 2.66, "Mo101–Pt76": 2.57, "O102–Pt76": 2.08}, "imaginary_wavenumber_per_cm": 47, "bonded_neighbours_Å": {"Pt76": "O102 2.08, Mo101 2.57, 9 Pt at 2.70 to 3.10", "Mo101": "O103 1.67, O110 2.01, O124 2.06, O106 2.12, O120 2.19, Pt76 2.57", "O102": "Pt91 2.02, Pt86 2.03, Pt76 2.08"}, "bader_charges_e": {"Pt76": -0.03, "Mo101": 2.38, "O102": -0.81}, "moments_muB": {"cell": 3.02, "Pt76": 0.08, "Mo101": 0.7, "O102": 0.0}, "work_function_eV": 4.12, "dipole_e_Å": 1.56}, {"state": "the surface after the step", "is": "a minimum", "energy_eV": -1.93, "lengths_Å": {"Mo101–O102": 3.94, "Mo101–Pt90": 3.48, "O102–Pt76": 2.02}, "bonded_neighbours_Å": {"Pt76": "O102 2.02, 9 Pt at 2.70 to 2.98", "Pt90": "O102 2.06, 9 Pt at 2.66 to 2.95", "Mo101": "O103 1.68, O110 2.02, O124 2.10, O106 2.12, O120 2.21, Pt85 2.61, Pt89 2.77", "O102": "Pt76 2.02, Pt94 2.03, Pt90 2.06"}, "bader_charges_e": {"Pt76": 0.2, "Pt90": 0.2, "Mo101": 2.32, "O102": -0.77, "sum over the atoms from the gas": -0.1}, "work_function_eV": 4.09, "dipole_e_Å": 1.59, "other_bonds_since_the_reactants": "Pt85–Mo101, Pt89–Mo101, Pt90–O102, Pt94–O102 and Pt100–C121 formed"}], "notes_on_the_results": {"doubts": ["Its saddle is DFT's version of a proposed path's top, and wasn't joined to the reactants and the product, so a higher one may lie on the way.", "The single point of the saddle, whose energy is the one used, lies 0.14 eV below the run that made its structure, so the two are probably in different electronic states."]}}, {"sort": "scission of its Mo–acac bond", "equation": "MoO₂(acac)₂ → MoO₂(acac)* + acac*", "outcome": "All the structures that it had calculated, on any proposed path, were then linked to their near neighbours. The top that is given is the highest structure on the lowest such chain from the whole molecule to a product of this sort, perhaps at another site. That product lies at about -2.3 eV in r²SCAN+rVV10, but the products that are given are the first search's. Any doubts or notes on a saddle or a path are the first search's.", "doubts": ["Its top is the highest structure on the lowest way through all that DFT's search calculated, and may be no true saddle.", "Some of these results are doubtful; see the notes after them."], "values": [{"quantity": "barrier, from the bound molecule to the approximate top", "eV": {"r²SCAN+rVV10": 0.77, "optB88-vdW": 0.61, "rev-vdW-DF2": 0.69, "RPBE": 0.52}, "agreement": "The slab's 3 methods with dispersion span 0.16 eV, or 21% of r²SCAN+rVV10's value."}, {"quantity": "energy of the approximate top, from the reactants apart", "eV": {"r²SCAN+rVV10": -1.86, "optB88-vdW": -1.11, "rev-vdW-DF2": -1.06, "RPBE": 2.44}, "agreement": "The slab's 3 methods with dispersion agree on the sign, and span 0.80 eV, or 43% of r²SCAN+rVV10's value. RPBE, without dispersion, has the opposite sign to r²SCAN+rVV10."}, {"quantity": "reaction energy with all the products on the surface, from the reactants apart", "eV": {"r²SCAN+rVV10": -2.32, "optB88-vdW": -1.55, "rev-vdW-DF2": -1.5, "RPBE": 1.55}, "agreement": "The slab's 3 methods with dispersion agree on the sign, and span 0.82 eV, or 35% of r²SCAN+rVV10's value. RPBE, without dispersion, has the opposite sign to r²SCAN+rVV10."}], "notes": ["Where two minima follow each other on the path, the saddle between them wasn't located. They can differ in conformation or in bonding.", "In optB88-vdW the atoms' moments differ much from r²SCAN+rVV10's in the surface before the step.", "In rev-vdW-DF2 the atoms' moments differ much from r²SCAN+rVV10's in the surface before the step.", "In RPBE the atoms' moments differ much from r²SCAN+rVV10's in the surface before the step."], "states": [{"state": "the approximate top", "lengths_Å": {"Mo101–O120": 3.06, "Mo101–O124": 2.04, "O124–Pt90": 2.22}, "bonded_neighbours_Å": {"Pt90": "O124 2.22, 9 Pt at 2.73 to 2.89", "Mo101": "O102 1.69, O103 1.77, O106 1.98, O124 2.04, O110 2.14, Pt94 3.01, Pt76 3.13", "O120": "C119 1.26, Pt89 2.28", "O124": "C122 1.33, Mo101 2.04, Pt90 2.22"}, "bader_charges_e": {"Pt90": 0.1, "Mo101": 2.58, "O120": -1.17, "O124": -1.18}, "work_function_eV": 4.76, "dipole_e_Å": 0.99}, {"state": "the path's end", "is": "a minimum", "energy_eV": -2.32, "lengths_Å": {"Mo101–O106": 3.93, "Mo101–O110": 4.8, "O110–Pt76": 2.13}, "bonded_neighbours_Å": {"Pt76": "O110 2.13, 9 Pt at 2.75 to 2.89", "Mo101": "O102 1.77, O103 1.78, O124 2.08, O120 2.08, Pt82 2.47, Pt100 2.77, Pt86 2.78", "O106": "C105 1.25, Pt90 2.17", "O110": "C108 1.24, Pt76 2.13"}, "bader_charges_e": {"Pt76": 0.18, "Mo101": 2.28, "O106": -1.13, "O110": -1.12, "sum over the atoms from the gas": -0.14}, "work_function_eV": 4.4, "dipole_e_Å": 1.32, "other_bonds_since_the_reactants": "Pt82–Mo101, Pt86–Mo101, Pt86–O102, Pt90–O106, Pt94–C107, Pt100–Mo101 and Pt100–O103 formed"}], "notes_on_the_results": {"doubts": ["A stretch of that way, between two like minima, has no located saddle, and a higher one may lie there.", "Mo101–O110 parted between the path's start and intermediate 1, where no saddle was located, so the saddles given are those of other parts of the step.", "The program warned of the electronic state or energy of the path's start (unconfirmed nonmagnetic state).", "The single point of intermediate 1 has a force of 0.26 eV/Å, where the run that made its structure had 0.03. That run had no spin, and the single point has moments.", "The program warned of the electronic state or energy of intermediate 2 (unconfirmed nonmagnetic state).", "The program warned of the electronic state or energy of the path's end (unconfirmed nonmagnetic state).", "The program warned of the electronic state or energy of the approximate top (unconfirmed nonmagnetic state)."]}}], "rates": {"about": "Rates are by transition-state theory, from each named method's energies on r²SCAN+rVV10's structures, with a value for each temperature. The spread is the range of the methods' logarithms. rev-vdW-DF2 and optB88-vdW are close kin, so their agreement shows little. Gases are ideal, with their translation, rigid rotation, symmetry number and spin. Calculated vibrations are r²SCAN+rVV10's harmonic ones, of the whole molecule and of the surface's light atoms that it engages. A small imaginary one counts as real, and any under 50 cm⁻¹ is raised to that. Estimated vibrations come from a rule of ours, which turns a gas's rigid motions into soft vibrations and is fitted to calculated ones, so their prefactors are only typical ones. On 919 calculated states, most of them outside that fit, it misses the free energy's thermal part by 12% on average (about 13-fold in a rate at 280 °C), and by far more with bulky ligands, so it's shifted to match a like calculated state where there is one. Every site is taken to cover 0.2 nm², to match the calculated one, to ignore its neighbours and to trap each molecule that strikes it while it's empty. Desorption follows from that by detailed balance. “At once” marks a constant over kT/h, about 10¹³ s⁻¹, where this theory fails and no spread is given. A reaction's rate is how fast an unreacted site is converted for good, if that were its only reaction. A product can fall back until its by-product leaves, or until a further step uses it up, which is assumed to take a second. Only the time that a site spends unreacted is counted, so a rate can exceed that step's. An H atom that splits off an arriving molecule on a metal is assumed not to return. The rate includes the wait for a molecule, so it can't exceed the collisions, and methods that all reach that limit may still differ on the barrier. Tunnelling, other conformers and a weakly bound molecule's free gliding are left out, so the spread isn't the whole error. These are single steps on an ideal face, and not rates of growth.", "celsius": [150, 250, 350, 450], "gas_pressure_Pa": 10, "log10_collisions_with_a_site_per_second": [4.2, 4.1, 4.1, 4.0], "the_whole_molecule": {"vibrations": "calculated", "entropy_of_adsorption_J_per_mol_K_at_250_C_and_1_bar": -305, "desorption": {"log10_prefactor_per_second_at_250_C": 23.8, "arrhenius_activation_energy_eV_at_250_C": {"r²SCAN+rVV10": 2.66, "rev-vdW-DF2": 1.79, "optB88-vdW": 1.75}, "log10_rate_constant_per_second": {"r²SCAN+rVV10": [-7.9, -1.8, 2.3, 5.2], "rev-vdW-DF2": [2.5, 6.6, 9.3, 11.3], "optB88-vdW": [2.9, 6.9, 9.6, 11.5], "spread": [10.8, 8.7, 7.3, 6.3]}}, "log10_share_of_sites_taken_if_it_did_not_react": {"r²SCAN+rVV10": [0.0, 0.0, 0.0, -1.2], "rev-vdW-DF2": [0.0, -2.5, -5.3, -7.3], "optB88-vdW": [0.0, -2.8, -5.5, -7.5], "spread": [0.0, 2.8, 5.5, 6.3]}}, "reactions": [{"equation": "MoO₂(acac)₂ → C₁₀H₁₃MoO₆* + H*, by C–H scission", "note": "By r²SCAN+rVV10 at 450 °C its H could return within a second, so its rate holds only if that H is carried off.", "vibrations": "calculated", "over_its_transition_state_from_the_bound_molecule": {"log10_prefactor_per_second_at_250_C": 15.4, "arrhenius_activation_energy_eV_at_250_C": {"r²SCAN+rVV10": 0.85, "rev-vdW-DF2": 0.66, "optB88-vdW": 0.64}, "log10_rate_constant_per_second": {"r²SCAN+rVV10": [5.3, 7.2, 8.5, 9.5], "rev-vdW-DF2": [7.5, 9.0, 10.0, 10.7], "optB88-vdW": [7.8, 9.2, 10.2, 10.9], "spread": [2.5, 2.0, 1.7, 1.4]}}, "log10_reverse_rate_constant_per_second": {"r²SCAN+rVV10": [0.0, 2.5, 4.2, 5.4], "rev-vdW-DF2": [1.0, 3.3, 4.9, 6.0], "optB88-vdW": [0.6, 3.0, 4.6, 5.8], "spread": [1.0, 0.8, 0.7, 0.6]}, "log10_chance_that_a_colliding_molecule_reacts_before_it_leaves": {"r²SCAN+rVV10": [0.0, 0.0, 0.0, 0.0], "rev-vdW-DF2": [0.0, 0.0, -0.1, -0.7], "optB88-vdW": [0.0, 0.0, -0.1, -0.7], "spread": [0.0, 0.0, 0.1, 0.7]}, "log10_rate_per_site_per_second_if_it_were_the_only_reaction": {"r²SCAN+rVV10": [4.1, 4.1, 4.1, 4.0], "rev-vdW-DF2": [4.2, 4.1, 4.0, 3.4], "optB88-vdW": [4.2, 4.1, 4.0, 3.4], "spread": [0.1, 0.0, 0.1, 0.6]}}, {"equation": "MoO₂(acac)₂ → MoO(acac)₂* + O*", "note": "By r²SCAN+rVV10 at 150 °C its product mostly falls back, so its rate rests on the assumed further step, and would be higher if that is quicker, as when its parts move apart on the metal or one of them desorbs.", "vibrations": "calculated and estimated", "over_its_transition_state_from_the_bound_molecule": {"log10_prefactor_per_second_at_250_C": 16.0, "log10_rate_constant_per_second": {"r²SCAN+rVV10": [0.5, 3.5, 5.5, 7.0], "rev-vdW-DF2": [0.9, 3.8, 5.8, 7.2], "optB88-vdW": [2.6, 5.2, 6.9, 8.2], "spread": [2.1, 1.7, 1.4, 1.2]}}, "log10_rate_per_site_per_second_if_it_were_the_only_reaction": {"r²SCAN+rVV10": [-5.6, -4.1, -3.0, -3.5], "rev-vdW-DF2": [-4.1, -5.3, -7.3, -8.7], "optB88-vdW": [-2.8, -4.6, -6.7, -8.1], "spread": [2.8, 1.2, 4.3, 5.2]}}, {"equation": "MoO₂(acac)₂ → MoO₂(acac)* + acac*", "note": "An approximate top stands in for its transition state, so its rate is rough. By r²SCAN+rVV10 at 150 °C its product mostly falls back, so its rate rests on the assumed further step, and would be higher if that is quicker, as when its parts move apart on the metal or one of them desorbs.", "vibrations": "calculated and estimated", "over_its_transition_state_from_the_bound_molecule": {"log10_prefactor_per_second_at_250_C": 15.4, "log10_rate_constant_per_second": {"r²SCAN+rVV10": [5.9, 7.7, 9.0, 9.8], "rev-vdW-DF2": [6.9, 8.5, 9.6, 10.4], "optB88-vdW": [7.9, 9.3, 10.3, 11.0], "spread": [2.0, 1.6, 1.3, 1.2]}}, "log10_rate_per_site_per_second_if_it_were_the_only_reaction": {"r²SCAN+rVV10": [-0.8, -0.2, 0.2, -0.7], "rev-vdW-DF2": [-0.2, -2.2, -4.7, -6.4], "optB88-vdW": [0.8, -1.8, -4.3, -6.1], "spread": [1.6, 2.0, 4.9, 5.7]}}]}, "run_times": ["placing of the adsorbate's starts, by geometry alone: 8 s on 4 vCPUs (Intel Xeon).", "relaxations with a learned potential, and not DFT, 2 runs (131 atoms): 2 to 59 s each on one shared H100.", "anneals by molecular dynamics, and relaxations with a learned potential, and not DFT, 4 runs (131 atoms): 17 to 50 s each on one shared H100.", "search for poses with the learned potential PET-MAD-S 1.6.0 and D3 (131 atoms): 2,139 s on 16 vCPUs (AMD EPYC).", "r²SCAN+rVV10 relaxation, with the learned potential PET-MAD choosing the steps, 12 runs (100 to 131 atoms): 168 to 1,425 s each on 32 vCPUs (AMD EPYC, Intel Xeon).", "r²SCAN+rVV10 single point, with a search for lower electronic states, 12 runs (100 to 131 atoms): 2,537 to 7,619 s each on 32 vCPUs (AMD EPYC, Intel Xeon).", "r²SCAN+rVV10 relaxation of a molecule in the DFT code, with the learned potential PET-MAD choosing the steps (31 atoms): 83 s on 16 vCPUs (AMD EPYC).", "r²SCAN+rVV10 single point of a molecule in the DFT code, with a search for lower electronic states (31 atoms): 67 s on 16 vCPUs (AMD EPYC).", "search for the step's paths with the learned potential PET-MAD and D3(BJ), 3 runs (131 atoms): 1,278 to 8,032 s each on 32 vCPUs (AMD EPYC, Intel Xeon).", "r²SCAN+rVV10 search for saddles and their ends in the DFT code, with the learned potential PET-MAD choosing the steps, 3 runs (131 atoms): 11,562 to 54,581 s each on 32 vCPUs (AMD EPYC, Intel Xeon).", "a run of the DFT code that needed more memory, 13 runs (131 atoms): 435 to 4,124 s each on 32 vCPUs (AMD EPYC, Intel Xeon).", "r²SCAN+rVV10 single point, with a search for lower electronic states, 5 runs (131 atoms): 3,881 to 10,752 s each on 60 vCPUs (AMD EPYC, Intel Xeon).", "rev-vdW-DF2 single point of a molecule in the DFT code, with a search for lower electronic states (31 atoms): 81 s on 16 vCPUs (Intel Xeon).", "optB88-vdW single point of a molecule in the DFT code, with a search for lower electronic states (31 atoms): 84 s on 16 vCPUs (Intel Xeon).", "RPBE single point of a molecule in the DFT code, with a search for lower electronic states (31 atoms): 40 s on 16 vCPUs (Intel Xeon).", "rev-vdW-DF2 single point, with a search for lower electronic states, 4 runs (100 to 131 atoms): 578 to 1,094 s each on 60 vCPUs (AMD EPYC, Intel Xeon).", "optB88-vdW single point, with a search for lower electronic states, 3 runs (100 to 131 atoms): 484 to 778 s each on 60 vCPUs (AMD EPYC, Intel Xeon).", "RPBE single point, with a search for lower electronic states, 2 runs (100 to 131 atoms): 547 to 913 s each on 60 vCPUs (AMD EPYC, Intel Xeon).", "rev-vdW-DF2 single points on 3 structures in the DFT code, with a search for lower electronic states (131 atoms): 7,900 s on 60 vCPUs (Intel Xeon).", "optB88-vdW single points on 3 structures in the DFT code, with a search for lower electronic states (131 atoms): 6,860 s on 60 vCPUs (Intel Xeon).", "RPBE single points on 3 structures in the DFT code, with a search for lower electronic states (131 atoms): 4,518 s on 32 vCPUs (Intel Xeon).", "search for the lowest product with the learned potential PET-MAD and D3(BJ) (131 atoms): 513 s on 16 vCPUs (Intel Xeon).", "r²SCAN+rVV10 search near a path's top in the DFT code, with the learned potential PET-MAD choosing the steps, 2 runs (131 atoms): 2,059 to 8,440 s each on 32 vCPUs (Intel Xeon).", "rev-vdW-DF2 single point, with a search for lower electronic states (131 atoms): 1,041 s on 32 vCPUs (AMD EPYC).", "optB88-vdW single point, with a search for lower electronic states, 2 runs (131 atoms): 730 to 2,294 s each on 32 vCPUs (AMD EPYC, Intel Xeon).", "RPBE single point, with a search for lower electronic states, 3 runs (131 atoms): 776 to 2,331 s each on 32 vCPUs (AMD EPYC, Intel Xeon).", "rev-vdW-DF2 single points on 4 structures in the DFT code, with a search for lower electronic states (131 atoms): 2,834 s on 60 vCPUs (AMD EPYC).", "optB88-vdW single points on 4 structures in the DFT code, with a search for lower electronic states (131 atoms): 2,701 s on 60 vCPUs (AMD EPYC).", "RPBE single points on 4 structures in the DFT code, with a search for lower electronic states (131 atoms): 2,614 s on 60 vCPUs (Intel Xeon).", "r²SCAN+rVV10 force constants by finite differences in the DFT code, 37 runs (100 to 131 atoms): 407 to 6,258 s each on 32 vCPUs (AMD EPYC, Intel Xeon).", "r²SCAN+rVV10 force constants by finite differences in the DFT code (31 atoms): 3,466 s on 16 vCPUs (Intel Xeon)."]}